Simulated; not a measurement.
{"formula": "La2Pd2In", "space_group": "P4/mbm", "property": "Bader charges", "method": {"name": "r²SCAN, with Bader's analysis of the density", "program": "our DFT code", "known_error": "In our tests on over 100 crystals, our DFT code's and VASP's mean charges of an element differed by 0.01 e in the median, and by about 0.3 e at most, in perchlorates, where our DFT code's match a calculation with all the electrons."}, "notes": ["A Bader charge is not an oxidation state: in a salt it's usually smaller, and in an alloy it also counts how the atoms share the space.", "Our own script averages the atoms' charges, and gives any maximum of the density on a bond between two like atoms of a non-metal or metalloid to those atoms.", "Electrons between the atoms, as in an electride, count as an atom's unless the density has a maximum there."], "caution": "The crystal's structure or ground state is in some doubt; see the notes after the results.", "values": {"mean_charges_e": {"La": 1.43, "Pd": -1.18, "In": -0.51}, "mean_basin_volumes_Å3": {"La": 22.4, "Pd": 25.0, "In": 29.4}}, "structure": {"cell": {"a": 7.924, "c": 3.959}, "sites": [["La", "4g", 0.1768, 0.6768, 0], ["Pd", "4h", 0.3725, 0.8725, 0.5], ["In", "2b", 0, 0, 0.5]], "relaxed_in": "r²SCAN", "starting_structure": "a calculated one from the Materials Project"}, "ground_state": {"method": "r²SCAN", "program": "our DFT code", "energy_above_hull_meV_per_atom": 0, "magnetic_order": "none"}, "notes_on_the_results": {"notes": ["The remaining notes are on the crystal's structure and ground state.", "Learned potentials relaxed some other structures of this formula and put them higher, and DFT didn't calculate them, so one may still be lower."]}, "run_times": {"this_property": ["Our DFT code, r²SCAN single point with Bader charges (10 atoms, 350 k-points): 37 s on 4 vCPUs (Intel Xeon)."]}}